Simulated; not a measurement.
{"formula": "CuFe2(AsO4)2(OH)2", "space_group": "P-1", "property": "lattice thermal conductivity", "of": {"temperature_K": 600}, "method": {"name": "the phonons' Boltzmann equation with three-phonon, four-phonon and isotope scattering but none by spins, and wave-like tunnelling between branches, on forces from r²SCAN+U", "program": "The DFT code, phono3py 4.13 and FourPhonon 1.3, with our own scripts for the force constants", "known_error": "In our tests near 300 K, some in PBEsol, crystals that were too anharmonic for this method or had imaginary modes came out at 0.3 to 4 times the measured value."}, "notes": ["The forces are those of the antiferromagnetic state that was calculated, at 0 K. Heat that the spins carry is left out, and so is their scattering of phonons. That scattering would lower the lattice's part, above all where the spins are disordered. In our test at 300 K, MnF₂, MnO and MnTe, and NiO and Fe₂O₃ with a U, came out at 0.7 to 1.4 times their measured conductivities, but Cr₂O₃ at 3.4 times.", "An element's sites are numbered in the order in which the structure lists them.", "Wavevectors q are in the reciprocal axes of the conventional cell.", "The remaining notes are on the crystal's structure and ground state.", "r²SCAN+U can choose the wrong magnetic order, or give one to a crystal that really has none."], "caution": "Some of these results are doubtful; see the notes after them.", "values": {"conductivity_W_per_m_K": null}, "structure": {"cell": {"a": 5.143, "b": 5.293, "c": 7.552, "alpha": 102.77, "beta": 104.02, "gamma": 102.44}, "sites": [["Cu", "1a", 0, 0, 0], ["Fe", "2i", 0.2267, 0.5915, 0.2237], ["H", "2i", 0.2648, 0.3369, 0.8738], ["As", "2i", 0.3182, 0.794, 0.6913], ["O", "2i", 0.0314, 0.7616, 0.772], ["O", "2i", 0.1206, 0.3327, 0.9372], ["O", "2i", 0.2085, 0.7889, 0.4629], ["O", "2i", 0.4411, 0.5295, 0.715], ["O", "2i", 0.4464, 0.911, 0.1709]], "relaxed_in": "r²SCAN+U (U = 2.5 eV on Fe)", "starting_structure": "a measured one from the Crystallography Open Database"}, "ground_state": {"method": "r²SCAN+U", "program": "dft", "energy_above_hull_meV_per_atom": 0, "magnetic_order": "antiferromagnetic"}, "notes_on_the_results": {"notes": ["The conductivity isn't settled, since the calculation gives its phonons a mean width of 13.0% of their frequencies, which is too wide for the method, whose limit is 8%. That width may be the method's error, since the crystal has stiff bonds, with phonons up to 3598 cm⁻¹, and where such bonds swing, as in a molecular ion, this method can overstate four-phonon scattering. Without four-phonon scattering, whose calculated rates are unsure once they are so high, the mean width would be 4.0%. The fitted force constants give no imaginary phonon.", "The solution itself came to 2.26 W/(m K), as a mean over directions. That and the figures below may be far off, and count as no values. In our tests, crystals that were too anharmonic mostly came out at 0.4 to 0.9 times their measured conductivities, but CuI at 4 times. The force constants were fitted to the forces in 70 randomly displaced supercells, with Born charges found by perturbation theory with PBEsol+U, on the crystal as relaxed in that, with a U of 7 eV on Cu and 3.5 eV on Fe.", "By direction, the solution came to 2.14 W/(m K) along a, 2.44 along b and 2.17 along c, and its principal values are 1.83, 2.34 and 2.62. The lowest lies 42° from the normal to b and c.", "The heat capacity is 3.26 MJ/(m³ K). In displacements as large as classical thermal motion's, the cubic forces are 24% of the harmonic ones. The strongest bonds set that figure, which says little of a loosely held atom. Over all the modes, most of which carry little heat, the phonons' widths are on average 13.0% of their frequencies, and would be 4.0% without four-phonon scattering. Four-phonon collisions make 37% of the scattering of those that carry the heat.", "Half of the heat is carried by phonons below 59 cm⁻¹, and nine tenths below 215, in a spectrum that reaches 3598 and whose widest gap runs from 963 to 3570. Half is carried by free paths of over 12 nm, in modes that hold 0.54% of the heat capacity. Half is carried by phonons that are faster than 3.1 km/s, and half by those that live longer than 3.1 ps. These medians follow whichever modes still carry the heat, so more scattering can raise them.", "By frequency, in steps of 50 cm⁻¹ from zero, the shares of the heat are 41, 32, 10, 6, 3, 2 and 2%, with 4% above 350. By branch, counted from the lowest at each wavevector, the first 6 carry 20, 37, 16, 3, 2 and 2%, and the other 45 together 19%.", "These are the 8 modes with the largest shares of the heat on this mesh of 405 wavevectors, each with its number of equivalent wavevectors, its frequency, speed and lifetime, and their joint share: branch 2 at q = (1/9, 0, 0), ×2, 25 cm⁻¹, 3.3 km/s, 36 ps, 4.9%; branch 2 at q = (0, 0, 1/5), ×2, 32 cm⁻¹, 3.3 km/s, 19 ps, 3.1%; branch 1 at q = (0, 1/9, 0), ×2, 25 cm⁻¹, 3.3 km/s, 21 ps, 2.8%; branch 3 at q = (0, 1/9, 0), ×2, 44 cm⁻¹, 5.9 km/s, 5.6 ps, 2.3%; branch 3 at q = (1/9, 0, 0), ×2, 44 cm⁻¹, 5.8 km/s, 5.6 ps, 2.3%; branch 1 at q = (0, 0, 1/5), ×2, 26 cm⁻¹, 2.6 km/s, 22 ps, 2.3%; branch 1 at q = (1/9, −1/9, 0), ×2, 26 cm⁻¹, 3.0 km/s, 18 ps, 2.0%; branch 2 at q = (0, 1/9, −1/5), ×2, 36 cm⁻¹, 3.4 km/s, 11 ps, 1.9%. The modes nearest Γ also stand for the longer waves that the mesh misses, so their shares, and those of the lowest frequencies, depend on the mesh. The four-phonon rates are sampled at random, so the lifetime and share of a mode that is scattered mostly that way can be far off.", "It would be 51% higher without four-phonon scattering, the same with one isotope of each element, and the same by relaxation times, which treat every collision as resisting the flow. Tunnelling between modes gives 35% of it, or 0.79 W/(m K), which is left out of the shares of the heat above. Our own correction for the longest sound waves, which phono3py's mesh samples poorly, gives 11% of the conductivity. In grains of 100 nm, whose walls scatter every phonon, it is 2.00 W/(m K), or 88% as much. That includes 0.79 W/(m K) of tunnelling, which was calculated again with the walls' scattering added to the modes' widths. Of the heat in those grains, tunnelling aside, half is carried below 69 cm⁻¹ and nine tenths below 246, and the lowest three branches carry 68%. With tunnelling, the conductivity within such a grain is 1.87 W/(m K) along a, 2.19 along b and 1.94 along c. Tunnelling isn't calculated again for the mean values without four-phonon scattering and with one isotope of each element, but is held at 0.79 W/(m K).", "By the fitted force constants, the lowest optical mode at Γ is 85 cm⁻¹, moving the atoms mostly along b, with 46% of its kinetic energy on O (24% on O5 and 16% on O4), 41% on As and 13% on Fe; and the lowest mode of the waves that double the cell, at q = (1/2, 0, 1/2), is 49 cm⁻¹, with 43% of its kinetic energy on O (17% on O5 and 11% on O4), 30% on As and 19% on Fe. A mode can be low because its atoms are heavy, so these shares needn't show which atom is held most loosely.", "At 600 K its phonons are strongly damped. Heat then also shifts their frequencies, which is left out, and can change the value by a third or more. The widths and the four-phonon share may be too high, and the conductivity too low, since the crystal has stiff bonds, with phonons up to 3598 cm⁻¹, and where such bonds swing, as in a molecular ion, this method can overstate four-phonon scattering. Hydrogen's zero-point motion is large, and its effect on the force constants is left out. In our test, r²SCAN gave LiH 1.5 times its measured conductivity, and NaH 3 times a pressed pellet's.", "A separate calculation of its harmonic spectrum, by frozen waves, found no imaginary mode at its own wavevectors.", "The remaining notes are on the crystal's structure and ground state.", "The crystal has moments on Cu, which has no U, and in our tests on such compounds the gap in r²SCAN+U was typically a third of HSE06's."]}, "run_times": {"this_property": ["Drawing of randomly displaced supercells: 4 s on 4 vCPUs (AMD EPYC).", "r²SCAN+U single point, 74 runs (spin-polarised): from 36 s (102 atoms, 8 k-points) to 3.4 min (170 atoms, 9 k-points) on 16 vCPUs (AMD EPYC), summing to 1.8 h.", "PBEsol+U single point, 3 runs (34 atoms, spin-polarised): from 10 s (30 k-points) to 20 s (112 k-points) on 16 vCPUs (AMD EPYC), summing to 43 s.", "PBEsol+U search for the lowest filling of the orbitals (34 atoms, 8 k-points, spin-polarised, light settings): 22 s on 4 vCPUs (AMD EPYC).", "PBEsol+U relaxation (34 atoms, 30 k-points, spin-polarised, 8 steps): 30 s on 16 vCPUs (AMD EPYC).", "PBEsol+U single point with band energies, 2 runs (34 atoms, 112 k-points, spin-polarised): 27 s (bands at 29 k-points) and 62 s (bands at 113 k-points) on 16 vCPUs (AMD EPYC).", "PBEsol+U DFPT permittivity and Born charges with their ground state (34 atoms, 48 k-points, further k-points of its own for the field's response, spin-polarised): 98 s on 16 vCPUs (AMD EPYC).", "phono3py and FourPhonon, phonon Boltzmann transport with three-phonon scattering and randomly sampled four-phonon processes, after a fit of force constants to given forces (17 atoms, 405 three-phonon q-points): 12 min on 16 vCPUs (AMD EPYC).", "Together these used 33 vCPU-hours."]}}